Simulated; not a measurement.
{"series": "Loss of X from TaF4X as a radical, in the gas", "what_changes": "the ligand X", "about": "These values are gathered from the members' own records, and the series may have further members that aren't given here. A pair of members is compared in the methods that have both. The methods disagree on it if two put it in opposite orders, each by more than any stated margin, and it's otherwise too close to tell if one is within that margin. Signs are counted likewise. A percentage is null where the mean size is within the margin. Agreement between methods doesn't show that they're right.", "quantities": [{"quantity": "the reaction's enthalpy at 298 K, in kJ/mol", "methods_and_checks": ["Single points, in Gaussian bases, on PBE0-D3(BJ) structures, with shared vibrational and spin–orbit terms. CCSD(T) is in a triple-zeta basis, with MP2's correction to quadruple zeta. A member may never have been made. The check that follows covers only the members that are marked as within it. On 30 measured transition metals' bond enthalpies (nearly all to F, Cl or methyl, and none of them to Zr or Hf), ωB97M-V is off by a mean of 18 kJ/mol (4.8%), and passes the marks that were set beforehand."], "members": [{"member": "TaHF4 (X = H)", "ωB97M-V": 285.4, "PBE0-D3(BJ)": 277.1, "r²SCAN-D4": 284.6, "ωB97M(2)": 288.3, "CCSD(T)": 290.1}, {"member": "TaMeF4 (X = Me)", "note": "It's within the check.", "ωB97M-V": 289.6, "PBE0-D3(BJ)": 284.9, "r²SCAN-D4": 278.2, "ωB97M(2)": 295.2, "CCSD(T)": 290.1}, {"member": "TaEtF4 (X = Et)", "note": "It's within the check.", "ωB97M-V": 271.6, "PBE0-D3(BJ)": 265.4, "r²SCAN-D4": 259.5, "ωB97M(2)": 280.4, "CCSD(T)": 277.2}, {"member": "Ta(nPr)F4 (X = nPr, propyl)", "note": "It's within the check.", "ωB97M-V": 275.7, "PBE0-D3(BJ)": 268.9, "r²SCAN-D4": 262.8, "ωB97M(2)": 284.8, "CCSD(T)": 281.5}, {"member": "Ta(iPr)F4 (X = iPr, isopropyl)", "note": "It's within the check.", "ωB97M-V": 257.5, "PBE0-D3(BJ)": 249.4, "r²SCAN-D4": 244.1, "ωB97M(2)": 269.2, "CCSD(T)": 267.2}, {"member": "Ta(iBu)F4 (X = iBu, isobutyl)", "note": "It's within the check.", "ωB97M-V": 278.7, "PBE0-D3(BJ)": 271.7, "r²SCAN-D4": 265.6, "ωB97M(2)": 287.9, "CCSD(T)": 284.2}, {"member": "Ta(tBu)F4 (X = tBu, tert-butyl)", "note": "It's within the check.", "ωB97M-V": 247.6, "PBE0-D3(BJ)": 235.4, "r²SCAN-D4": 231.3, "ωB97M(2)": 261.5, "CCSD(T)": 259.8}, {"member": "Ta(CF3)F4 (X = CF3, trifluoromethyl)", "note": "It's within the check.", "ωB97M-V": 258.4, "PBE0-D3(BJ)": 238.3, "r²SCAN-D4": 248.6, "ωB97M(2)": 261.4, "CCSD(T)": 258.5}, {"member": "Ta(vinyl)F4 (X = vinyl, vinyl)", "ωB97M-V": 323.0, "PBE0-D3(BJ)": 317.3, "r²SCAN-D4": 311.8, "ωB97M(2)": 332.1, "CCSD(T)": 327.5}, {"member": "TaPhF4 (X = Ph)", "ωB97M-V": 333.6, "PBE0-D3(BJ)": 326.2, "r²SCAN-D4": 319.1, "ωB97M(2)": 345.2, "CCSD(T)": 339.9}, {"member": "Ta(SiH3)F4 (X = SiH3, silyl)", "ωB97M-V": 223.5, "PBE0-D3(BJ)": 219.4, "r²SCAN-D4": 214.7, "ωB97M(2)": 227.6, "CCSD(T)": 225.5}, {"member": "Ta(SiMe3)F4 (X = SiMe3, trimethylsilyl)", "ωB97M-V": 243.7, "PBE0-D3(BJ)": 234.1, "r²SCAN-D4": 228.9, "ωB97M(2)": 247.9, "CCSD(T)": 245.8}, {"member": "TaF5 (X = F)", "note": "It's within the check.", "ωB97M-V": 573.6, "PBE0-D3(BJ)": 565.1, "r²SCAN-D4": 585.2, "ωB97M(2)": 576.5, "CCSD(T)": 584.2}, {"member": "TaF4Cl (X = Cl)", "note": "It's within the check.", "ωB97M-V": 410.3, "PBE0-D3(BJ)": 411.1, "r²SCAN-D4": 424.0, "ωB97M(2)": 414.5, "CCSD(T)": 411.9}, {"member": "TaF4Br (X = Br)", "note": "It's within the check.", "ωB97M-V": 330.2, "PBE0-D3(BJ)": 341.3, "r²SCAN-D4": 354.8, "ωB97M(2)": 347.1, "CCSD(T)": 346.0}, {"member": "TaF4I (X = I)", "note": "It's within the check.", "ωB97M-V": 245.2, "PBE0-D3(BJ)": 260.5, "r²SCAN-D4": 269.3, "ωB97M(2)": 266.4, "CCSD(T)": 265.1}, {"member": "TaF4(NCO) (X = NCO, isocyanato)", "ωB97M-V": 431.6, "PBE0-D3(BJ)": 435.4, "r²SCAN-D4": 437.2, "ωB97M(2)": 443.2, "CCSD(T)": 439.3}, {"member": "TaF4(NH2) (X = NH2, amido)", "ωB97M-V": 406.6, "PBE0-D3(BJ)": 399.1, "r²SCAN-D4": 398.7, "ωB97M(2)": 414.2, "CCSD(T)": 411.2}, {"member": "TaF4(NHMe) (X = NHMe, methylamido)", "ωB97M-V": 380.8, "PBE0-D3(BJ)": 372.8, "r²SCAN-D4": 370.8, "ωB97M(2)": 392.9, "CCSD(T)": 392.5}, {"member": "TaF4(NHtBu) (X = NHtBu, tert-butylamido)", "ωB97M-V": 382.6, "PBE0-D3(BJ)": 373.7, "r²SCAN-D4": 370.6, "ωB97M(2)": 395.1, "CCSD(T)": 394.3}, {"member": "TaF4(NMe2) (X = NMe2, dimethylamido)", "ωB97M-V": 352.5, "PBE0-D3(BJ)": 343.3, "r²SCAN-D4": 340.5, "ωB97M(2)": 368.3, "CCSD(T)": 369.1}, {"member": "TaF4(NEtMe) (X = NEtMe, ethylmethylamido)", "ωB97M-V": 351.6, "PBE0-D3(BJ)": 344.3, "r²SCAN-D4": 341.6, "ωB97M(2)": 367.3, "CCSD(T)": 368.0}, {"member": "TaF4(NEt2) (X = NEt2, diethylamido)", "ωB97M-V": 352.1, "PBE0-D3(BJ)": 344.7, "r²SCAN-D4": 341.7, "ωB97M(2)": 368.5, "CCSD(T)": 369.5}, {"member": "TaF4(NiPr2) (X = NiPr2, diisopropylamido)", "ωB97M-V": 355.1, "PBE0-D3(BJ)": 346.3, "r²SCAN-D4": 342.2, "ωB97M(2)": 371.0, "CCSD(T)": 369.6}, {"member": "TaF4(hmds) (X = hmds, bis(trimethylsilyl)amido)", "ωB97M-V": 438.4, "PBE0-D3(BJ)": 428.3, "r²SCAN-D4": 423.8, "ωB97M(2)": 453.0, "CCSD(T)": 451.3}, {"member": "TaF4(OH) (X = OH, hydroxo)", "ωB97M-V": 478.2, "PBE0-D3(BJ)": 470.3, "r²SCAN-D4": 480.1, "ωB97M(2)": 485.3, "CCSD(T)": 488.2}, {"member": "TaF4(OEt) (X = OEt, ethoxo)", "ωB97M-V": 435.4, "PBE0-D3(BJ)": 424.9, "r²SCAN-D4": 429.6, "ωB97M(2)": 450.1, "CCSD(T)": 458.4}, {"member": "TaF4(OiPr) (X = OiPr, isopropoxo)", "ωB97M-V": 446.2, "PBE0-D3(BJ)": 436.4, "r²SCAN-D4": 439.3, "ωB97M(2)": 460.0, "CCSD(T)": 467.4}, {"member": "TaF4(OtBu) (X = OtBu, tert-butoxo)", "ωB97M-V": 452.2, "PBE0-D3(BJ)": 441.5, "r²SCAN-D4": 444.9, "ωB97M(2)": 466.5, "CCSD(T)": 473.3}, {"member": "TaF4(OSiMe3) (X = OSiMe3, trimethylsiloxo)", "ωB97M-V": 517.7, "PBE0-D3(BJ)": 508.7, "r²SCAN-D4": 509.6, "ωB97M(2)": 530.6, "CCSD(T)": 537.8}, {"member": "TaF4(SH) (X = SH, sulfanyl)", "ωB97M-V": 324.3, "PBE0-D3(BJ)": 326.4, "r²SCAN-D4": 332.8, "ωB97M(2)": 332.1, "CCSD(T)": 328.2}, {"member": "TaF4(SMe) (X = SMe, methanethiolato)", "ωB97M-V": 307.1, "PBE0-D3(BJ)": 308.4, "r²SCAN-D4": 315.2, "ωB97M(2)": 317.7, "CCSD(T)": 315.4}], "agreement": {"margin": 4.0, "all methods": {"on_each_member's_sign": {"agree": 32, "disagree": 0}, "on_each_pair's_order": {"agree": 459, "disagree": 13, "too_close_to_tell": 24}}, "PBE0-D3(BJ) against ωB97M-V": {"on_each_member's_sign": {"agree": 32, "disagree": 0}, "on_each_pair's_order": {"agree": 469, "disagree": 3, "too_close_to_tell": 24}, "mean_difference": -5.92, "mean_absolute_difference_as_percent_of_the_mean_size": 2.3, "mean_absolute_difference_in_changes_between_members_as_percent_of_their_mean_size": 6.6}, "r²SCAN-D4 against ωB97M-V": {"on_each_member's_sign": {"agree": 32, "disagree": 0}, "on_each_pair's_order": {"agree": 462, "disagree": 11, "too_close_to_tell": 23}, "mean_difference": -4.97, "mean_absolute_difference_as_percent_of_the_mean_size": 3.2, "mean_absolute_difference_in_changes_between_members_as_percent_of_their_mean_size": 11.5}, "ωB97M(2) against ωB97M-V": {"on_each_member's_sign": {"agree": 32, "disagree": 0}, "on_each_pair's_order": {"agree": 474, "disagree": 1, "too_close_to_tell": 21}, "mean_difference": 10.7, "mean_absolute_difference_as_percent_of_the_mean_size": 3.0, "mean_absolute_difference_in_changes_between_members_as_percent_of_their_mean_size": 5.5}, "CCSD(T) against ωB97M-V": {"on_each_member's_sign": {"agree": 32, "disagree": 0}, "on_each_pair's_order": {"agree": 475, "disagree": 1, "too_close_to_tell": 20}, "mean_difference": 10.2, "mean_absolute_difference_as_percent_of_the_mean_size": 2.9, "mean_absolute_difference_in_changes_between_members_as_percent_of_their_mean_size": 7.8}}}, {"quantity": "the length of the bond that breaks, in Å", "methods_and_checks": ["Relaxed in PBE0-D3(BJ), in the DFT code. On 33 measured gas-phase bond lengths, PBE0-D3(BJ) is off by a mean of 0.009 Å (0.5%), and passes the marks that were set beforehand."], "members": [{"member": "TaHF4 (X = H)", "PBE0-D3(BJ)": 1.739}, {"member": "TaMeF4 (X = Me)", "PBE0-D3(BJ)": 2.119}, {"member": "TaEtF4 (X = Et)", "PBE0-D3(BJ)": 2.123}, {"member": "Ta(nPr)F4 (X = nPr, propyl)", "PBE0-D3(BJ)": 2.124}, {"member": "Ta(iPr)F4 (X = iPr, isopropyl)", "PBE0-D3(BJ)": 2.131}, {"member": "Ta(iBu)F4 (X = iBu, isobutyl)", "PBE0-D3(BJ)": 2.122}, {"member": "Ta(tBu)F4 (X = tBu, tert-butyl)", "PBE0-D3(BJ)": 2.139}, {"member": "Ta(CF3)F4 (X = CF3, trifluoromethyl)", "PBE0-D3(BJ)": 2.198}, {"member": "Ta(vinyl)F4 (X = vinyl, vinyl)", "PBE0-D3(BJ)": 2.114}, {"member": "TaPhF4 (X = Ph)", "PBE0-D3(BJ)": 2.117}, {"member": "Ta(SiH3)F4 (X = SiH3, silyl)", "PBE0-D3(BJ)": 2.646}, {"member": "Ta(SiMe3)F4 (X = SiMe3, trimethylsilyl)", "PBE0-D3(BJ)": 2.653}, {"member": "TaF5 (X = F)", "PBE0-D3(BJ)": 1.873}, {"member": "TaF4Cl (X = Cl)", "PBE0-D3(BJ)": 2.261}, {"member": "TaF4Br (X = Br)", "PBE0-D3(BJ)": 2.411}, {"member": "TaF4I (X = I)", "PBE0-D3(BJ)": 2.63}, {"member": "TaF4(NCO) (X = NCO, isocyanato)", "PBE0-D3(BJ)": 1.934}, {"member": "TaF4(NH2) (X = NH2, amido)", "PBE0-D3(BJ)": 1.941}, {"member": "TaF4(NHMe) (X = NHMe, methylamido)", "PBE0-D3(BJ)": 1.937}, {"member": "TaF4(NHtBu) (X = NHtBu, tert-butylamido)", "PBE0-D3(BJ)": 1.932}, {"member": "TaF4(NMe2) (X = NMe2, dimethylamido)", "PBE0-D3(BJ)": 1.937}, {"member": "TaF4(NEtMe) (X = NEtMe, ethylmethylamido)", "PBE0-D3(BJ)": 1.919}, {"member": "TaF4(NEt2) (X = NEt2, diethylamido)", "PBE0-D3(BJ)": 1.915}, {"member": "TaF4(NiPr2) (X = NiPr2, diisopropylamido)", "PBE0-D3(BJ)": 1.914}, {"member": "TaF4(hmds) (X = hmds, bis(trimethylsilyl)amido)", "PBE0-D3(BJ)": 1.916}, {"member": "TaF4(OH) (X = OH, hydroxo)", "PBE0-D3(BJ)": 1.867}, {"member": "TaF4(OEt) (X = OEt, ethoxo)", "PBE0-D3(BJ)": 1.832}, {"member": "TaF4(OiPr) (X = OiPr, isopropoxo)", "PBE0-D3(BJ)": 1.812}, {"member": "TaF4(OtBu) (X = OtBu, tert-butoxo)", "PBE0-D3(BJ)": 1.819}, {"member": "TaF4(OSiMe3) (X = OSiMe3, trimethylsiloxo)", "PBE0-D3(BJ)": 1.824}, {"member": "TaF4(SH) (X = SH, sulfanyl)", "PBE0-D3(BJ)": 2.363}, {"member": "TaF4(SMe) (X = SMe, methanethiolato)", "PBE0-D3(BJ)": 2.346}]}]}